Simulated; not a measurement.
{"formula": "Sr2Eu(PO4)2", "space_group": "R-3m", "property": "electric field gradients and quadrupole couplings", "method": {"name": "r²SCAN", "program": "dft", "known_error": "In our tests on 74 crystals, none a known magnet or with a U, 83 quadrupole couplings lay typically 10% from the measured ones, but small ones can be far off, and in four salts with nearly degenerate d orbitals Fe's Mössbauer splittings were mostly 1.6 to 3 times too large."}, "notes": ["The gradients are for atoms at rest. Vzz is the tensor's principal value of largest size. A coupling is the size of eQVzz/h, for the isotope's tabulated quadrupole moment Q (Stone, IAEA, INDC(NDS)-0833, 2021). A site's number counts its element's sites in the structure's order.", "Spin–orbit coupling is left out, which can move the gradients at and beside Eu. In our tests it moved some heavy elements' by next to nothing, and Bi's in Bi₂Se₃ by over half.", "We haven't compared a gradient at Eu with measurement, so the known error doesn't cover it.", "The gradients are those of the magnetic state, whose order, uneven filling of the orbitals or slight distortion can give a site a gradient or an asymmetry that the structure's symmetry forbids. Where it makes a site's atoms differ, the largest is given. An NQR line leaves out the hyperfine field of that order, which would split it.", "The remaining notes are on the crystal's structure and ground state.", "r²SCAN can make the volume of a compound of divalent Eu 5% too small.", "r²SCAN puts europium's filled 4f states too high, so the real gap may be much wider than r²SCAN's.", "r²SCAN can choose the wrong magnetic order, or give one to a crystal that really has none."], "caution": "The crystal's structure or ground state is in some doubt; see the notes after the results.", "values": {"sites": {"Sr": {"Vzz_1e21_V_per_m2": -4.45, "asymmetry": 0.0, "isotope": "87Sr", "quadrupole_coupling_size_MHz": 32.8, "highest_NQR_line_MHz": 5.47}, "Eu": {"Vzz_1e21_V_per_m2": -22.9, "asymmetry": 0.0, "isotope": "151Eu", "quadrupole_coupling_size_MHz": 501, "highest_NQR_line_MHz": 150}, "P": {"Vzz_1e21_V_per_m2": -0.92, "asymmetry": 0.0}, "O1": {"Vzz_1e21_V_per_m2": 8.02, "asymmetry": 0.0, "Vzz_axis": "along c (towards a neighbouring P)", "isotope": "17O", "quadrupole_coupling_size_MHz": 4.96, "highest_NQR_line_MHz": 1.49}, "O2": {"Vzz_1e21_V_per_m2": 7.85, "asymmetry": 0.32, "Vzz_axis": "towards a neighbouring P", "isotope": "17O", "quadrupole_coupling_size_MHz": 4.86, "highest_NQR_line_MHz": 1.43}}}, "structure": {"cell": {"a": 5.391, "c": 19.838}, "sites": [["Sr", "6c", 0, 0, 0.2067], ["Eu", "3a", 0, 0, 0], ["P", "6c", 0, 0, 0.4068], ["O", "6c", 0, 0, 0.3296], ["O", "18h", 0.156, 0.844, 0.5667]], "relaxed_in": "r²SCAN", "starting_structure": "a calculated one from the Open Quantum Materials Database"}, "ground_state": {"method": "r²SCAN", "program": "dft", "energy_above_hull_meV_per_atom": 12, "magnetic_order": "ferromagnetic", "kind_of_order_is_decided_in_this_method": false}, "notes_on_the_results": {"notes": ["By Löwdin's projections, O1's p orbital along the axis of Vzz holds 1.55 electrons, and the two across it 1.76 each on average; O2's p orbital along the axis of Vzz holds 1.55 electrons, and the two across it 1.75 each on average. These counts move charge from anions to cations, so they compare only between sites with like neighbours, and to about 0.03 electron. In our tests such counts followed large changes of a gradient, but not always those of about 10%.", "The remaining notes are on the crystal's structure and ground state.", "The magnetic order is undecided, since the lowest states are too close to rank with confidence.", "The gap depends on the order: in r²SCAN and on the same k-points, another state, with opposed spins and no net moment, has a gap that is 0.12 eV wider."]}, "run_times": {"this_property": ["r²SCAN single point with electric field gradients (13 atoms, 242 k-points, spin-polarised): 48 s on 4 vCPUs (Intel Xeon).", "r²SCAN single point (13 atoms, 242 k-points, spin-polarised): 81 s on 4 vCPUs (Intel Xeon).", "Together these used 8.6 vCPU-minutes."]}}